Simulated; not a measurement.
{"formula": "NBrCl", "space_group": "P-1", "property": "Bader charges", "method": {"name": "r²SCAN+rVV10, with Bader's analysis of the density", "program": "our DFT code", "known_error": "In our tests on over 100 crystals, our DFT code's and VASP's mean charges of an element differed by 0.01 e in the median, and by about 0.3 e at most, in perchlorates, where our DFT code's match a calculation with all the electrons."}, "notes": ["A Bader charge is not an oxidation state: in a salt it's usually smaller, and in an alloy it also counts how the atoms share the space.", "Our own script averages the atoms' charges, and gives any maximum of the density on a bond between two like atoms of a non-metal or metalloid to those atoms.", "The remaining notes are on the crystal's structure and ground state.", "The gap of a halide in r²SCAN+rVV10 is typically 25 to 35% too narrow, by our tests."], "values": {"mean_charges_e": {"N": -0.01, "Br": 0.2, "Cl": -0.18}, "mean_basin_volumes_Å3": {"N": 18.0, "Br": 31.8, "Cl": 27.9}}, "structure": {"cell": {"a": 3.898, "b": 6.469, "c": 6.811, "alpha": 67.94, "beta": 82.74, "gamma": 89.21}, "sites": [["N", "2i", 0.1086, 0.5134, 0.4367], ["Br", "1a", 0, 0, 0], ["Br", "1f", 0.5, 0, 0.5], ["Cl", "2i", 0.2566, 0.7469, 0.8471]], "relaxed_in": "r²SCAN+rVV10", "starting_structure": "a calculated one from the Alexandria database"}, "ground_state": {"method": "r²SCAN+rVV10", "program": "our DFT code", "energy_above_hull_meV_per_atom": 14, "magnetic_order": "none"}, "notes_on_the_results": {"notes": ["The remaining notes are on the crystal's structure and ground state.", "The crystal's relaxation began in space group P1 with 6 atoms in the primitive cell, and ended within 0.03 Å of the higher symmetry of space group P-1."]}, "run_times": {"this_property": ["Our DFT code, r²SCAN+rVV10 single point with Bader charges (6 atoms, 240 k-points): 13 s on 16 vCPUs (Intel Xeon)."]}}